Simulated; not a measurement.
{"formula": "FePd9Ga2", "space_group": "P4/mmm", "property": "orbital make-up of the electronic states", "method": {"name": "r²SCAN, with Löwdin's projections of the states", "program": "our DFT code", "known_error": "In our tests on 61 crystals, our DFT code and VASP agreed within 0.05 eV on a centre and 1 point on a share nine times in ten, but another choice of orbitals often changes a share by 10 to 60% of itself, and typically moves a centre by 0.1 eV, or by 0.3 for an early metal's d and 0.7 for a metal's p."}, "notes": ["Our DFT code projects the states on free atoms' orbitals, made orthogonal by Löwdin's method, and our own script averages over energy, so counts and shares are approximate.", "A shell's centre is the mean energy of the middle 80% of its filled states, over all its element's atoms, and its marks are the means around their 10% and 90% points. Its count includes its share of the bonds, so a formally empty shell has one too.", "Energies are from the Fermi level, and states are counted down to −12 eV, or −17 for Ga 4s and Ga 4p. A shell may have gaps between its marks, so its centre is a mean and needn't be a level. Weight in a distant band can pull a mark far out, and the centre too.", "Densities of states are of both spins, and are converged to about 5%, except beside narrow peaks and in dips. Those at the Fermi level are averaged over about 0.1 eV, so beside a steep edge they take in its tail.", "The rest of the states lies in shells that aren't named, such as most elements' outer s, or in no orbital, as between the atoms. Most metals' empty p shells aren't projected on, so their neighbours' counts and shares take in part of that weight.", "The remaining notes are on the crystal's structure and ground state.", "r²SCAN puts the magnetic metals Cr, Fe and Co too low in energy beside many of their compounds, so one that has been made can seem unstable, most of all where that element is among its competing phases.", "r²SCAN can give a metal moments that are too large, or that the real one lacks, and can choose the wrong order."], "caution": "The crystal's structure or ground state is in some doubt; see the notes after the results.", "structure": {"cell": {"a": 3.892, "c": 11.543}, "sites": [["Fe", "1a", 0, 0, 0], ["Pd", "1c", 0.5, 0.5, 0], ["Pd", "2e", 0, 0.5, 0.5], ["Pd", "2h", 0.5, 0.5, 0.332], ["Pd", "4i", 0, 0.5, 0.1641], ["Ga", "2g", 0, 0, 0.3345]], "relaxed_in": "r²SCAN", "starting_structure": "a calculated one, made by putting other elements into a structure from the Materials Project or the Crystallography Open Database and relaxing it with the learned potential PET-OMat"}, "values": {"filled_shells": {"Fe 3d": {"electrons_per_atom": 6.3, "centre_eV": -4.05, "lower_mark_eV": -5.5, "upper_mark_eV": -1.3}, "Pd 4d": {"electrons_per_atom": 9.3, "centre_eV": -2.79, "lower_mark_eV": -4.8, "upper_mark_eV": -0.9}, "Ga 4s": {"electrons_per_atom": 1.2, "centre_eV": -6.46, "lower_mark_eV": -8.4, "upper_mark_eV": -0.7}, "Ga 4p": {"electrons_per_atom": 2.0, "centre_eV": -3.85, "lower_mark_eV": -5.8, "upper_mark_eV": -1.2}}, "states_at_the_fermi_level_per_eV_per_atom": 0.72, "mean_states_per_eV_per_atom_in_ranges_from_the_fermi_level": {"−1.5 to 0 eV": 1.18, "−0.3 to 0 eV": 0.96, "0 to 0.3 eV": 0.53, "0 to 1.5 eV": 0.47}, "shares_at_the_fermi_level_percent": {"Pd 4d": 75, "Fe 3d": 5, "Ga 4s": 3, "Ga 4p": 3, "the rest": 14}, "states_at_the_fermi_level_per_eV_per_atom_of_its_element": {"Fe 3d": 0.44, "Pd 4d": 0.72, "Ga 4s": 0.15, "Ga 4p": 0.14}}, "ground_state": {"method": "r²SCAN", "program": "our DFT code", "energy_above_hull_meV_per_atom": 44, "magnetic_order": "antiferromagnetic", "kind_of_order_is_decided_in_this_method": false}, "notes_on_the_results": {"notes": ["Within 1.5 eV of the Fermi level the density of states, per eV and atom and averaged over about 0.1 eV, is highest (2.28) at the lower end of that range. Within 1.5 eV of the Fermi level it is lowest (0.23) at the upper end of that range.", "The remaining notes are on the crystal's structure and ground state.", "The magnetic order is undecided, since the lowest states are too close to rank with confidence."]}, "run_times": {"this_property": ["Our DFT code, r²SCAN single point with density of states (24 atoms, 243 k-points, 867-point k-mesh for the density of states, spin-polarised): 1.7 min on 16 vCPUs (AMD EPYC)."]}}